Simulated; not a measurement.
{"material": "amorphous Ti₈₃Al₁₇ oxide", "nominal_atomic_percent": {"Al": 5.83, "O": 65.69, "Ti": 28.47}, "how_its_cells_were_made": "The learned potential PET-MAD-S 1.6 cooled 6 melts of about 102 atoms (starting temperature 2900 to 3500 K) at 63 to 77 K/ps, with its pressure corrected to DFT's, to 45% of their starting temperature, and then to 300 K in a few ps. VASP, in r²SCAN+rVV10 without spin, then relaxed each glass's atoms and volume at 0 K. Springs kept the hot anions from pairing. So fast a quench leaves more disorder than a real glass has, and the composition may really crystallise or unmix.", "cell": "Number 1 of 6. One cell's values scatter about the glass's.", "atoms_in_the_cell": {"Al": 6, "O": 65, "Ti": 28}, "structure": {"method": "A learned potential's quench, last relaxed in r²SCAN+rVV10 by our DFT code.", "cubic_cell_side_angstrom": 10.303, "positions_angstrom": {"Al": [[9.82, 5.85, 1.4], [8.75, 8.26, 9.57], [4.88, 1.2, 4.92], [9.21, 3.97, 7.58], [8.37, 1.27, 7.49], [5.16, 3.3, 7.06]], "O": [[5.22, 5.82, 1.53], [4.56, 9.14, 1.95], [8.63, 2.63, 6.19], [0.5, 6.21, 5.81], [7.08, 5.83, 4.6], [3.51, 9.91, 4.75], [5.44, 3.03, 0.77], [10.28, 4.07, 1.65], [9.11, 4.22, 4.27], [9.12, 1.8, 3.24], [5.35, 2.4, 8.6], [4.81, 0.49, 6.62], [5.1, 0.14, 10.27], [6.26, 4.6, 6.76], [1.97, 6.5, 7.94], [3.02, 1.9, 0.63], [4.68, 4.75, 3.87], [6.89, 4.93, 9.74], [0.45, 8.61, 1.7], [10.01, 6.54, 3.07], [5.9, 2.53, 5.63], [2.72, 7.18, 2.05], [0.09, 1.29, 1.0], [3.28, 2.14, 5.14], [6.79, 0.49, 2.06], [3.44, 4.78, 9.65], [3.31, 7.36, 10.03], [1.41, 3.39, 9.78], [1.65, 8.03, 4.35], [0.91, 1.89, 5.52], [6.02, 10.09, 4.57], [4.67, 7.59, 4.13], [0.45, 10.21, 4.29], [7.91, 2.45, 1.04], [8.07, 7.49, 8.11], [1.03, 6.13, 0.34], [2.3, 9.7, 10.08], [2.76, 4.31, 1.93], [6.42, 7.89, 10.19], [4.62, 8.89, 7.99], [9.95, 0.77, 8.09], [2.18, 4.4, 4.8], [7.11, 0.27, 8.22], [3.46, 3.63, 7.35], [8.18, 2.79, 8.54], [8.27, 9.66, 0.34], [8.78, 6.96, 0.46], [9.65, 5.11, 8.94], [8.98, 7.88, 4.95], [1.81, 2.25, 3.02], [8.49, 5.24, 6.51], [6.5, 8.11, 6.03], [1.42, 9.19, 6.98], [4.59, 1.86, 3.18], [6.94, 3.29, 3.44], [0.21, 8.59, 9.32], [2.46, 1.37, 8.34], [3.54, 7.5, 6.32], [8.65, 9.55, 3.15], [2.44, 10.11, 2.53], [8.44, 0.18, 5.87], [8.03, 5.18, 1.89], [5.45, 6.42, 8.08], [0.69, 3.89, 7.31], [6.74, 7.65, 2.38]], "Ti": [[7.61, 9.24, 4.79], [1.68, 7.54, 6.24], [8.66, 3.62, 2.58], [3.22, 8.41, 3.24], [3.14, 2.82, 9.25], [1.46, 8.01, 0.31], [5.39, 0.32, 8.41], [8.74, 0.59, 1.58], [6.85, 3.18, 9.83], [1.15, 10.24, 8.43], [7.27, 3.92, 5.29], [2.03, 3.29, 6.18], [6.08, 2.2, 2.19], [3.47, 5.72, 0.92], [6.96, 6.33, 0.69], [3.31, 3.6, 3.57], [1.08, 5.12, 8.92], [10.24, 8.44, 3.43], [1.22, 2.69, 1.28], [6.28, 9.09, 1.28], [3.88, 7.17, 8.28], [5.69, 6.25, 3.45], [2.1, 0.8, 4.18], [3.47, 0.12, 0.95], [9.35, 6.03, 4.84], [7.01, 6.54, 7.08], [9.61, 1.33, 4.9], [4.77, 8.96, 5.98]]}}, "density": {"method": "The volume that VASP's r²SCAN+rVV10 gave after the learned potential's quench.", "known_error": "It was 4% from the measured density (root mean square) in 45 oxide glasses and dense films.", "g_per_cm3": 3.86}, "thermal_conductivity": {"method": "Calculated by the harmonic theory of Allen and Feldman, in r²SCAN+rVV10 without spin, by our plane-wave PAW DFT code. That relaxed the cell's atoms again at its volume, to 0.003 eV/Å, and found its force constants by perturbation theory, at 500 eV and Γ. They were interpolated to 4×4×4 wavevectors, with the long-ranged forces of the Born charges. A mode's diffusivity sums its couplings to the others by the heat flux, and we gave that sum's delta function a Gaussian's standard deviation of 1.3 meV, which is four spacings of the lower half of the modes. The modes have Bose–Einstein statistics, and the structure is frozen at every temperature. Anharmonicity, the long free paths of sound waves, any electrons' heat and a film's interfaces are left out.", "known_error": "It usually reads low, and it failed its check on films. For about 55 bulk oxide glasses at room temperature, it gave a median 0.8 of the measured value, and 0.65 to 1.1 for eight in ten. About a quarter of those were measured as diffusivities, which we multiplied by our own heat capacities. For 19 oxide and nitride films the median was 0.8 too, but that range was 0.5 to 1.6, and it predicted the changes between one laboratory's films no better than assuming none. In–Zn and In–Ga–Zn oxides read 0.45 to 0.75, and no oxide of Hf or Zr could be checked. Other temperatures are nearly unchecked, and the cold values can be much lower still, as Si₃N₄'s was at 100 K.", "at_300_k_w_per_m_k": 1.31, "along_x_y_and_z_at_300_k_w_per_m_k": [1.3, 1.36, 1.25], "by_temperature_w_per_m_k": {"100 K": 0.554, "150 K": 0.838, "200 K": 1.05, "250 K": 1.2, "300 K": 1.31, "400 K": 1.45, "500 K": 1.52, "600 K": 1.57}}, "dielectric_response": {"method": "Perturbation theory in r²SCAN+rVV10 by our DFT code, on a shifted 2×2×2 mesh, with the ions' part from the harmonic modes at Γ. One soft mode can dominate that part in a cell.", "known_error": "These weren't themselves checked against measurements. In 356 oxide cells both constants were a median 2% above those of a method in VASP, whose static constant erred by about 25% against measured oxides. That one was 1.6 to 1.8 times too high for five of nine films with much La or Zr, and only 0.4 to 0.6 of the four highest measured constants, those of Nb₂O₅, SrTa₂O₆, LaLuO₃ and a bismuth borate.", "electronic_dielectric_constant": 5.2, "static_dielectric_constant": 26.0, "mean_born_charges_e": {"Al": 3.46, "O": -2.55, "Ti": 5.17}}, "run_times": ["r²SCAN+rVV10 relaxation, perturbation theory with a field and Allen–Feldman sums in our DFT code (99 atoms): 432 s on 16 vCPUs (AMD EPYC)."]}